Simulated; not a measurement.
{"formula": "Ag6W3O8(TeO3)4", "space_group": "C2/c", "property": "point defect", "of": {"defect": "W on Te's site", "site": ["Te", "8f", 0.08, 0.3584, 0.037]}, "method": {"name": "r²SCAN supercell at one k-point, searched from several starting structures in PBEsol, corrected for its size, and set against HSE06's band edges", "program": "VASP 6.6.1, with our DFT code for the band edges and the permittivity, and pydefect 0.10.1 for the correction"}, "notes": ["The band edges are HSE06's, by our DFT code, 3.9 eV apart. Aligned by the mean electrostatic potential, HSE06's valence-band top lies 0.78 eV below r²SCAN's, and its conduction-band bottom 0.37 eV above r²SCAN's, whose gap is 2.73 eV with the supercell's settings. These values leave out spin–orbit coupling, which narrows the ground state's gap by 0.11 eV. Unless it is said below, a deep level stays put while those edges move, so its depth changes by that edge's shift.", "Only the nearest neighbours are listed, so longer bonds may be left out.", "The remaining notes are on the crystal's structure and ground state.", "r²SCAN puts Cu's and Ag's filled d levels too high, so such a compound's gap is typically 0.8 to 1.5 eV too narrow, and can close.", "With spin–orbit coupling a gap in r²SCAN is usually too narrow, so it needn't be nearer the real one than the gap without."], "caution": "Some of these results are doubtful; see the notes after them.", "values": {"stable_charges": null, "transition_levels": null}, "structure": {"cell": {"a": 29.822, "b": 6.733, "c": 9.532, "beta": 91.77}, "sites": [["Ag", "8f", 0.0289, 0.1014, 0.4054], ["Ag", "8f", 0.1062, 0.15, 0.7025], ["Ag", "8f", 0.1846, 0.1819, 0.9814], ["W", "4e", 0, 0.5645, 0.25], ["W", "8f", 0.1648, 0.3074, 0.344], ["Te", "8f", 0.08, 0.3584, 0.037], ["Te", "8f", 0.2293, 0.3687, 0.6455], ["O", "8f", 0.0296, 0.3053, 0.1482], ["O", "8f", 0.0329, 0.2726, 0.6518], ["O", "8f", 0.0463, 0.4968, 0.8893], ["O", "8f", 0.0828, 0.1156, 0.9465], ["O", "8f", 0.1248, 0.1861, 0.2304], ["O", "8f", 0.1473, 0.4392, 0.8369], ["O", "8f", 0.1499, 0.2374, 0.5163], ["O", "8f", 0.2075, 0.367, 0.1743], ["O", "8f", 0.2091, 0.0567, 0.336], ["O", "8f", 0.2278, 0.4119, 0.4474]], "relaxed_in": "r²SCAN", "starting_structure": "a measured one from the Crystallography Open Database"}, "ground_state": {"method": "r²SCAN", "program": "our DFT code", "energy_above_hull_meV_per_atom": 10, "magnetic_order": "none"}, "notes_on_the_results": {"notes": ["Charges from +2 to −4 were calculated, in a supercell of 132 atoms whose images lie 11.7 Å apart. There, at one mean-value k-point, away from Γ, VASP relaxed 24 defect structures with PBEsol, and then, with r²SCAN, the best at each charge that the defect held. A relaxation stops, often at its first step in the second functional, once it is predicted to gain under 4 meV more in the first or 8 meV in the second, and that gain is counted. One that runs out of steps may have up to 50 meV left. The size correction (after Kumagai and Oba) uses a static permittivity of 17 to 28 by axis. Of two sites it is on the one that is lowest at a charge of +2, by 0.86 eV in PBEsol. Its other charges were started only there, and on another site its levels may differ.", "The defect's levels aren't settled, since at a charge of 0, −1 and −4 the whole cell rearranged. Started from the same rearrangement, the perfect supercell gains nothing that matters in PBEsol, so the rearrangement is the defect's own, and reaches too far for this cell.", "The study goes on without counting those runs of the defect, so none of the numbers below is settled. That leaves no calculated state at a charge of 0, −1 and −4, though one there may be stable. It may lie far lower, so any formation energy below may be far too high, and any charge beyond those that were calculated is a guess. As the Fermi level rises through the gap, the defect's charge goes from +2 to +1, then −2, then −3. (+2/+1) lies 2.54 eV above the valence-band top and 1.35 eV below the conduction-band bottom. (+1/−2) isn't settled: at a charge of 0, a state that holds its electron may be missing. The charge of +1 may not be stable at all, since the state at a charge of −1 may lie lower. The charge of −2 may not be stable at all, since the state at a charge of 0 may lie lower. (−2/−3) lies 3.17 eV above the valence-band top and 0.72 eV below the conduction-band bottom.", "At a charge of +2, it has 5 O at 1.75 to 2.05 Å, where Te had 3 O at 1.85 to 1.94 Å, and lies 0.3 Å off the site, and one O atom has moved 1.0 Å towards the defect's site. At a charge of +1, with one unpaired electron and 76% of the atoms' spin on one W, it has 5 O at 1.76 to 2.10 Å, where Te had 3 O at 1.85 to 1.94 Å, and lies 0.3 Å off the site, and one O atom has moved 1.2 Å towards the defect's site. At a charge of −2, it has 4 O at 1.77 to 1.94 Å, where Te had 3 O at 1.85 to 1.94 Å, and lies 0.7 Å off the site, and one Ag atom has moved 1.0 Å away from the defect's site. At a charge of −3, with one unpaired electron and 58% of the atoms' spin on one W, it has 4 O at 1.77 to 2.01 Å, where Te had 3 O at 1.85 to 1.94 Å, and lies 0.8 Å off the site, and 2 Ag atoms have moved 0.8 to 1.1 Å off their sites.", "Formation energy, not settled: 3.11 eV with the Fermi level in mid-gap (−0.77 eV at the valence-band top and 1.77 eV at the conduction-band bottom), with chemical potentials, counted from the elements at 0 K, of −6.82 eV for W and −1.57 eV for Te, in equilibrium with solid WO₃ from the Materials Project, solid Ag₁₃O₆Te (structure by analogy), solid AgTeO₃ from the Materials Project and solid Ag₂WTe₄O₁₂ (structure by analogy). By these energies the crystal can't form from O₂ at 1000 K and 1 bar (−1.10 eV for O), so, of the growths that its competing phases allow, the one that needs the least of that gas is taken, whether or not it is the best. Where the energy is below zero, the defect would form until it had moved the Fermi level. These energies put the crystal 10 meV per atom above its competing phases of other formulas, which is within the functional's error, so it is taken as level with them, which narrows the chemical potentials' range or fixes them.", "At a charge of +1 the defect can capture a hole from the valence-band top, which frees 2.54 eV. Its luminescence isn't settled, since its levels aren't, so these numbers are only for information. The atoms then move, by 4.8 amu^½ Å in mass-weighted distance, and give 0.80 eV to phonons, so the emission peaks at 1.74 eV. Of that relaxation, 0.19 eV is the correction for the cell's size, mostly for the ions' polarisation beyond it. The motion and its forces are only those within the cell. By the forces that set off that motion, the phonons' mean energy is 64 meV, and so the Huang–Rhys factor is 13. That makes the band 0.53 eV wide at half its height in the cold, and 0.58 eV at 300 K. The two states' parabolas cross 0.94 eV up, which is the classical barrier to capture without light. Any error in HSE06's gap passes into these energies.", "At a charge of −2 and −4 at least one starting structure didn't settle, or rearranged the whole cell, and is left out. Where W has a partly filled d or f shell, its levels are less sure, since r²SCAN misplaces such a shell.", "These further numbers aren't settled. States at a charge of 0, −1 and −4 aren't counted, since the whole cell rearranged. If they are counted, then by r²SCAN's own states, at +2, +1, 0, −1, −2, −3 and −4, (+2/−4) lies 1.38 eV below the conduction-band bottom, the metastable (+1/0) lies 1.26 eV below the conduction-band bottom, the metastable (−1/−2) lies 0.79 eV below the conduction-band bottom, the uncounted state at a charge of 0 misses being stable by 0.16 eV and the uncounted state at a charge of −1 misses being stable by 0.42 eV.", "The remaining notes are on the crystal's structure and ground state.", "The ground state's band edges weren't searched for again with spin–orbit coupling, so its gap with that may be too wide."], "on_the_method": {"known_error": "This sort of defect wasn't checked systematically, but donors' levels deeper than 0.1 eV were 0.4 eV from measured ones on average, and anion vacancies' 0.6 eV; formation energies were 0.5 eV off for Schottky and Frenkel pairs, nearly all in halides, and a like calculation of neutral oxygen vacancies was 0.8 eV off."}}, "run_times": {"this_property": ["Our DFT code, r²SCAN single point (66 atoms, 15 k-points): 19 s on 16 vCPUs (AMD EPYC).", "Our DFT code, HSE06 single point with band energies (66 atoms, 6 k-points, bands at 5 k-points): 8.6 min on 32 vCPUs (AMD EPYC).", "Our DFT code, r²SCAN single point with band energies (66 atoms, 25 k-points, bands at 4 k-points): 22 s on 16 vCPUs (AMD EPYC).", "Our DFT code, r²SCAN DFPT Γ-point phonons, permittivity and Born charges with their ground state (66 atoms, 25 k-points, further k-points of its own for the field's response): 34 min on 16 vCPUs (AMD EPYC).", "pydefect, finite-size charge corrections, 30 runs: 2 to 4 s each on 4 vCPUs (AMD EPYC), summing to 84 s.", "Its runs, timed or not, include those on the perfect crystal, and any on an element, but not those behind its hull of competing phases."]}}